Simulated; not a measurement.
{"formula": "CuZn2InSe4", "space_group": "I-42m", "property": "Seebeck coefficient against doping and temperature", "of": {"carriers": "holes"}, "method": {"name": "Boltzmann equation at a constant relaxation time, on r²SCAN's bands with spin–orbit coupling", "program": "The DFT code and BoltzTraP2 26.3.1", "known_error": "In our tests on 18 doped crystals with gaps under 1 eV in r²SCAN, it missed 76 measured coefficients by 24 μV/K in the median, and nine in ten by under 100."}, "notes": ["BoltzTraP2 interpolated the bands from 131 k-points that symmetry leaves distinct, and misses further points near the edges by about 1 meV.", "Each mass is that of one parabolic band with as many holes and the same conductivity or Seebeck coefficient. Those are of the holes alone, and count the undoped crystal's own among them.", "The values without an axis are for grains of all orientations side by side.", "While one sign of carrier conducts, the coefficient depends on how the relaxation time changes with energy, and not on its length. The second set of values has scattering in proportion to the density of states, which in doped crystals missed measurements by more, nearly always falling short, and sometimes had the wrong sign.", "Doping only moves the Fermi level in the static crystal's bands, which is crude at 10²¹ per cm³. Phonon drag and polarons are left out, and whether the crystal can be so doped or so heated isn't calculated.", "The remaining notes are on the crystal's structure and ground state.", "r²SCAN puts Cu's and Ag's filled d levels too high, so such a compound's gap is typically 0.6 to 1.1 eV too narrow, and can close."], "caution": "Some of these results are doubtful; see the notes after them.", "values": {"net_doping_per_cm3": [1e+18, 1e+19, 1e+20, 1e+21], "seebeck_coefficient_microvolt_per_K": {"300 K": [539, 346, 178, 76], "600 K": [663, 478, 288, 133], "900 K": [-44, 512, 349, 170]}, "seebeck_coefficient_with_scattering_by_density_of_states_microvolt_per_K": {"300 K": [401, 218, 92, 28], "600 K": [89, 350, 179, 58], "900 K": [-387, -269, 221, 89]}, "seebeck_coefficient_by_axis_microvolt_per_K": {"a": {"300 K": [535, 343, 176, 76], "600 K": [661, 475, 286, 133], "900 K": [-41, 511, 348, 170]}, "c": {"300 K": [548, 354, 184, 77], "600 K": [669, 484, 294, 133], "900 K": [-49, 513, 351, 170]}}, "conductivity_over_relaxation_time_1e18_per_ohm_m_s": {"300 K": [0.031, 0.31, 2.9, 25], "600 K": [0.027, 0.27, 2.6, 24], "900 K": [0.082, 0.24, 2.3, 21]}, "conductivity_over_relaxation_time_by_axis_1e18_per_ohm_m_s": {"a": {"300 K": [0.034, 0.33, 3.1, 26], "600 K": [0.029, 0.29, 2.8, 25], "900 K": [0.086, 0.25, 2.4, 22]}, "c": {"300 K": [0.026, 0.26, 2.5, 24], "600 K": [0.024, 0.24, 2.4, 22], "900 K": [0.075, 0.22, 2.1, 19]}}, "undoped_seebeck_coefficient_microvolt_per_K": {"600 K": -431, "900 K": -281}, "undoped_seebeck_coefficient_with_scattering_by_density_of_states_microvolt_per_K": {"600 K": -518, "900 K": -324}, "undoped_seebeck_coefficient_by_axis_microvolt_per_K": {"a": {"600 K": -428, "900 K": -280}, "c": {"600 K": -436, "900 K": -283}}, "undoped_conductivity_over_relaxation_time_1e18_per_ohm_m_s": {"600 K": 0.008, "900 K": 0.13}, "undoped_conductivity_over_relaxation_time_by_axis_1e18_per_ohm_m_s": {"a": {"600 K": 0.0084, "900 K": 0.14}, "c": {"600 K": 0.0073, "900 K": 0.12}}, "undoped_carriers_of_each_sign_per_cm3": {"600 K": 2.9e+16, "900 K": 5.4e+17}, "fermi_level_below_the_valence_band_top_eV": {"300 K": [-0.08, -0.02, 0.06, 0.2], "600 K": [-0.24, -0.12, 0.0, 0.17], "900 K": [-0.43, -0.26, -0.08, 0.13]}, "conductivity_mass_in_electron_masses": {"300 K": [0.91, 0.92, 0.96, 1.1], "600 K": [1.0, 1.0, 1.1, 1.2], "900 K": [1.2, 1.2, 1.2, 1.4]}, "seebeck_mass_in_electron_masses": {"300 K": [1.4, 1.5, 1.7, 2.6], "600 K": [2.0, 2.1, 2.2, 2.6], "900 K": [2.3, 2.3, 2.3, 2.5]}, "highest_power_factor_over_relaxation_time_1e10_W_per_m_K2_s": {"300 K": 15, "600 K": 42, "900 K": 60}, "doping_at_that_power_factor_per_cm3": {"300 K": 1e+21, "600 K": 1e+21, "900 K": 1e+21}, "seebeck_coefficient_at_that_power_factor_microvolt_per_K": {"300 K": 76, "600 K": 133, "900 K": 170}, "with_a_coefficient_of_at_least_100_microvolt_per_K": {"highest_power_factor_over_relaxation_time_1e10_W_per_m_K2_s": {"300 K": 13}, "doping_at_that_power_factor_per_cm3": {"300 K": 5e+20}, "seebeck_coefficient_at_that_power_factor_microvolt_per_K": {"300 K": 101}}, "gap_of_these_bands_eV": 0.65}, "structure": {"cell": {"a": 5.735, "c": 11.497}, "sites": [["Cu", "2a", 0, 0, 0], ["Zn", "4d", 0, 0.5, 0.25], ["In", "2b", 0, 0, 0.5], ["Se", "8i", 0.2356, 0.2356, 0.1284]], "relaxed_in": "r²SCAN", "starting_structure": "a calculated one from the Materials Project"}, "ground_state": {"method": "r²SCAN", "program": "dft", "energy_above_hull_meV_per_atom": 5, "magnetic_order": "none"}, "notes_on_the_results": {"notes": ["The undoped crystal's own electrons and holes change the coefficient by 10 μV/K or more up to 10¹⁸ per cm³ at 600 K and up to 10¹⁹ at 900 K, and the second set's often at heavier doping and lower temperature too. Those values, of which some even have their sign reversed, hang on the gap, and on giving electrons and holes the same relaxation time. r²SCAN usually makes a gap too narrow. HSE06 gives these bands a gap of 1.37 eV.", "The bands have a gap of 0.65 eV, against a gap of 0.71 eV without spin–orbit coupling.", "Within 0.3 eV of their top, the valence bands have maxima at Γ (one valley), at Γ (one valley, 0.04 eV lower) and at Γ (one valley, 0.19 eV lower).", "The undoped values hang on the gap, and the coefficient above all on the assumption that electrons and holes have the same relaxation time. At 600 K they hold only for a perfect crystal, since a real one's defects can outnumber so few carriers. At 300 K the gap is too wide for the sums to give them.", "The highest power factor is sought among the dopings of 10¹⁷ to 10²¹ per cm³ that give the coefficient the carriers' own sign, and leave the Fermi level within 0.5 eV of the gap. At 300, 600 and 900 K it is still rising at one of those limits. At 300 K its coefficient is under 100 μV/K in size, so the carriers' own conduction of heat would leave a poor thermoelectric."]}, "run_times": {"this_property": ["r²SCAN+SOC single point with band energies, 4 runs (8 atoms, 5×5×5 k-mesh): from 12 s (bands at 16 k-points) to 29 s (bands at 75 k-points) on 16 vCPUs (AMD EPYC), summing to 80 s.", "BoltzTraP2, band interpolation and Boltzmann transport (8 atoms, 10 bands, 131 irreducible k-points): 8 s on 4 vCPUs (AMD EPYC).", "BoltzTraP2, band interpolation and search for valleys (8 atoms, 10 bands, 131 irreducible k-points): 7 s on 4 vCPUs (AMD EPYC).", "Together these used 22 vCPU-minutes."]}}